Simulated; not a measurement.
{"formula": "CaGa2As2", "space_group": "P6_3/mmc", "property": "doping limits", "method": {"name": "r²SCAN supercells of the charged native defects, at one k-point, corrected for their size, and set against HSE06's band edges", "program": "VASP 6.6.1, with our DFT code for the band edges and the permittivity, and pydefect 0.10.1 for the correction", "known_error": "Where two crystals' limits differed by 0.75 eV or more, the one with the lower value had reached the higher measured carrier density in 26 of 26 p-type pairs, mostly against three oxides, and 36 of 47 n-type ones, and in wide gaps the limits can be too hopeful by 0.7 eV or more."}, "notes": ["A limit is the Fermi level at which the first of these native defects costs nothing, and says nothing of whether a dopant dissolves or is shallow."], "caution": "The crystal's structure or ground state is in some doubt; see the notes after the results.", "structure": {"cell": {"a": 3.975, "c": 16.729}, "sites": [["Ca", "2a", 0, 0, 0], ["Ga", "4f", "1/3", "2/3", 0.1769], ["As", "4f", "1/3", "2/3", 0.6153]], "relaxed_in": "r²SCAN", "starting_structure": "a guess, made by putting other elements into another crystal's structure, and relaxing or resizing it with learned potentials"}, "values": {"host_band_gap_eV": 0.48, "p_type_limit_above_valence_band_eV": -1.17, "n_type_limit_below_conduction_band_eV": 0.27, "growth_for_these_limits": "the best for each doping"}, "ground_state": {"method": "r²SCAN", "program": "our DFT code", "energy_above_hull_meV_per_atom": 0, "magnetic_order": "none"}, "notes_on_the_results": {"notes": ["The limits are from vacancies of Ca, Ga and As; the vacancy of a whole Ga₂ group; interstitial Ca, Ga and As; the antisites Ca on Ga, Ca on As, Ga on Ca, Ga on As, As on Ca and As on Ga. Net charges are in brackets, with any spin. The elements' usual charges are no guide here, so each is taken with its electrons paired at growing charges of both signs, up to one that is too great for it, and beyond 4 only as far as its ions' full charges lead. One that involves only Ca keeps its usual charge, though. Unpaired electrons are tried where one of those states has a level for them. A listed state needn't be the defect's stable one anywhere in the gap, and at a high charge may include carriers that the host traps beside it. A defect that rebuilds its bonds in a way that wasn't calculated may cost less, which would make a limit too hopeful. No group was calculated as an interstitial. The supercell has 70 atoms, and its images lie 10.5 Å apart. There, at one mean-value k-point, away from Γ, VASP relaxed 118 defect structures with PBEsol, and then, with r²SCAN, each defect's best at each charge that it held. A relaxation stops, often at its first step in the second functional, once it is predicted to gain under 4 meV more in the first or 8 meV in the second, and that gain is counted. One that runs out of steps may have up to 50 meV left. The size correction (after Kumagai and Oba) uses a static permittivity of 16 to 20 by axis, from our DFT code's perturbation theory with r²SCAN. That functional gives this crystal a direct gap of only 0.44 eV, so the permittivity is a rough one, from a coarse k-mesh that avoids the points of high symmetry.", "Aligned by the mean electrostatic potential, HSE06's valence-band top lies 0.09 eV below r²SCAN's, and its conduction-band bottom 0.14 eV above r²SCAN's, whose gap is 0.25 eV with the supercell's settings. The chemical potentials are bounded by the crystal's competing phases, calculated in our DFT code with r²SCAN at 0 K. Any lower form of its own formula is ignored.", "p-type limit: −1.17 eV, counted from the valence-band top into the gap, and so inside the band. Only with the Fermi level there would interstitial Ca (2+) cost nothing. This is in the growth that favours p-type doping most, with chemical potentials, counted from the elements at 0 K, of −2.07 eV for Ca, −0.01 eV for Ga and −0.90 eV for As, in equilibrium with solid GaAs from the Materials Project and solid CaGa₄ from the Materials Project.", "In that growth, with the Fermi level at the valence-band top, the formation energies, in the order in which the donors would pin it, are 2.34 eV for interstitial Ca (2+), 5.22 eV for interstitial Ga (3+), 3.87 eV for As on Ga (2+), 5.90 eV for Ca on As (3+), 2.06 eV for interstitial Ga (+), 6.23 eV for interstitial As (3+), 4.69 eV for interstitial Ga (2+, spin 1/2), 2.37 eV for Ca on Ga (+), 5.03 eV for Ca on As (2+, spin 1/2), 2.67 eV for the As vacancy (+), 2.76 eV for interstitial Ca (+, spin 1/2), 3.31 eV for As on Ga (+, spin 1/2), 4.11 eV for interstitial As (+) and 4.35 eV for Ca on As (+). Where a defect costs more at a greater charge, by these energies it never takes that charge with the Fermi level in the gap. Interstitial Ca (2+) has 6 Ga at 2.83 Å and 6 As at 3.16 Å.", "n-type limit: 0.27 eV, counted from the conduction-band bottom into the gap. With the Fermi level there, the Ca vacancy (2−) costs nothing. This gap is too narrow, beside the method's error, to tell whether n-type doping is hindered. This is in the growth that favours n-type doping most, with chemical potentials, counted from the elements at 0 K, of −1.85 eV for Ca, −0.06 eV for Ga and −0.95 eV for As, in equilibrium with solid CaGaAs (structure by analogy) and solid CaGa₄ from the Materials Project. The limit depends on how stable solid CaGaAs really is, for which only a predicted structure was used.", "In that growth, with the Fermi level at the conduction-band bottom, the formation energies, in the order in which the acceptors would pin it, are −0.54 eV for the Ca vacancy (2−), −0.14 eV for Ga on As (2−), 0.26 eV for the Ga vacancy (3−), 0.49 eV for the Ga₂ vacancy (4−), 0.29 eV for Ga on As (−, spin 1/2), 1.29 eV for the As vacancy (3−), 0.97 eV for the Ga vacancy (2−, spin 1/2), 0.59 eV for Ga on Ca (−), 1.40 eV for the As vacancy (2−, spin 1/2), 3.80 eV for As on Ca (5−), 2.36 eV for As on Ca (3−), 0.99 eV for Ca on Ga (−), 4.08 eV for As on Ga (4−), 3.54 eV for As on Ga (3−, spin 1/2), 2.46 eV for As on Ca (2−, spin 1/2), 3.82 eV for Ca on As (3−), 2.87 eV for As on Ga (2−), 4.43 eV for interstitial As (3−), 1.49 eV for the Ga vacancy (−), 3.14 eV for Ca on As (2−, spin 1/2), 1.62 eV for the As vacancy (−), 4.28 eV for interstitial As (2−, spin 1/2), 2.74 eV for As on Ga (−, spin 1/2), 2.86 eV for As on Ca (−), 3.01 eV for Ca on As (−) and 3.35 eV for interstitial As (−). Where a defect costs more at a greater charge, by these energies it never takes that charge with the Fermi level in the gap. Around the Ca vacancy (2−), its 6 nearest As (at first 3.00 Å away) move about 0.05 Å inwards.", "The Ga vacancy (+), the As vacancy (3+), the As vacancy (2+), the Ga₂ vacancy (2+), the Ga₂ vacancy (+), interstitial As (2+), Ca on Ga (3+), Ca on Ga (2+), Ca on As (5+), Ca on As (4+), Ga on Ca (+), Ga on As (2+), Ga on As (+), As on Ca (+), As on Ga (4+), As on Ga (3+) and the Ga₂ vacancy (2−) are left out, since each doesn't hold that charge here, and takes electrons from the valence band or from distant atoms. The Ga₂ vacancy (6−), the Ga₂ vacancy (5−), interstitial Ga (−), Ca on Ga (3−), Ca on Ga (2−), Ga on Ca (3−), Ga on Ca (2−), Ga on As (4−), Ga on As (3−), As on Ca (4−), As on Ga (6−) and As on Ga (5−) are left out, since each doesn't hold that charge here, and gives electrons to the conduction band or to distant atoms. Whether a defect holds a charge was tested only in PBEsol or r²SCAN, so a state that is left out might be held with the Fermi level between r²SCAN's band edge and HSE06's. The p-type limit lies beyond r²SCAN's own band edge, so such a state could pin the Fermi level sooner. A hole or an electron in a wide orbital that is made of a band's own states is taken to move with that band's edge from r²SCAN to HSE06. The formation energies above include that change, which is 0.14 eV for interstitial Ca (+, spin 1/2), 0.17 eV for Ca on As (+), 0.17 eV for Ca on As (3+), 0.17 eV for Ca on As (2+, spin 1/2), 0.09 eV for the Ga vacancy (2−, spin 1/2), 0.28 eV for Ca on As (3−) and 0.14 eV for Ca on As (2−, spin 1/2). Far inside a band, a charge state that wasn't calculated can form first. So may one that the defect doesn't hold at the band's edge. Such a limit can therefore be too hopeful, by up to about 1 eV.", "The remaining notes are on the crystal's structure and ground state.", "In r²SCAN, a gap as narrow as this crystal's is often half the real one, or less."]}, "run_times": {"this_property": ["Our DFT code, r²SCAN single point (10 atoms, 72 k-points): 11 s on 4 vCPUs (Intel Xeon).", "Our DFT code, HSE06 single point with band energies, 2 runs (10 atoms, 98 k-points): 47 s (bands at 1 k-point) and 58 s (bands at 3 k-points) on 16 vCPUs (AMD EPYC).", "Our DFT code, r²SCAN single point with band energies (10 atoms, 128 k-points, bands at 4 k-points): 11 s on 4 vCPUs (Intel Xeon).", "Our DFT code, r²SCAN DFPT permittivity and Born charges with their ground state (10 atoms, 72 k-points): 87 s on 16 vCPUs (AMD EPYC).", "Our DFT code, r²SCAN DFPT Γ-point phonons with their ground state (10 atoms, 72 k-points): 12 min on 16 vCPUs (Intel Xeon).", "pydefect, finite-size charge corrections, 159 runs: 1 to 4 s each on 4 vCPUs, summing to 6.1 min.", "Its runs, timed or not, include those on the perfect crystal, and any on an element, but not those behind its hull of competing phases."]}}